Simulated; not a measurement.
{"formula": "CsBr", "space_group": "Pm-3m", "property": "the optical frequencies, with the atoms that move in each", "method": {"name": "lattice dynamics at Γ, starting from the crystal as relaxed in r²SCAN0", "program": "our DFT code", "run_in": "r²SCAN0", "as_run": ["Our DFT code calculated the vibrations at Γ by perturbation theory in r²SCAN0, for the relaxed crystal."], "in_general": "The harmonic frequencies at the zone centre of the primitive cell are calculated in the ground state's own method and magnetic order, for a metal or an insulator. They leave out the longitudinal shift, anharmonicity and the rest of the zone, so they can't show that a crystal is stable. Against 15 or more crystals' measurements, r²SCAN's and HSE06's highest frequency was typically 2 or 3% off, more if soft. Our DFT code gives the force constants, or VASP the forces on displaced atoms, from which our own scripts take them. The scripts impose the crystal's symmetry and the acoustic sum rule, and find the modes."}, "notes": ["Our DFT code calculated the vibrations at Γ by perturbation theory in r²SCAN0, for the relaxed crystal."], "structure": {"cell": {"a": 4.31}, "sites": [["Cs", "1a", 0, 0, 0], ["Br", "1b", 0.5, 0.5, 0.5]], "relaxed_in": "r²SCAN0", "starting_structure": "a measured one from the Crystallography Open Database"}, "values": {"lowest_optical_vibration_at_Γ_in_cm⁻¹": 70, "highest_vibration_at_Γ_without_the_longitudinal_shift_in_cm⁻¹": 70}, "notes_on_the_results": {"notes": ["Optical vibrations at Γ in cm⁻¹: 70 (×3). Its kinetic energy is 62% Br and 38% Cs. In a polar crystal these are the transverse frequencies.", "Each element's frequency in cm⁻¹, if one of its atoms moved in every primitive cell, all in step, with the other atoms held, as a root mean square over sites and directions: Cs 43 and Br 55. The root mean square of all the frequencies at Γ, with the three acoustic ones as zero, is 50 cm⁻¹."]}, "run_times": {"this_calculation": ["Our DFT code, r²SCAN0 DFPT Γ-point phonons with their ground state (2 atoms, 108 k-points): 19 s on 16 vCPUs (Intel Xeon)."]}}